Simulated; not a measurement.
{"formula": "Li3Mo(PO4)2", "space_group": "C2/m", "property": "electric field gradients and quadrupole couplings", "method": {"name": "r²SCAN+U (U = 2.7 eV on Mo)", "program": "dft", "known_error": "In our tests on 74 crystals, none a known magnet or with a U, 83 quadrupole couplings lay typically 10% from the measured ones, but small ones can be far off, and in four salts with nearly degenerate d orbitals Fe's Mössbauer splittings were mostly 1.6 to 3 times too large."}, "notes": ["The gradients are for atoms at rest. Vzz is the tensor's principal value of largest size. A coupling is the size of eQVzz/h, for the isotope's tabulated quadrupole moment Q (Stone, IAEA, INDC(NDS)-0833, 2021). A site's number counts its element's sites in the structure's order.", "The gradients are those of the magnetic state, whose order, uneven filling of the orbitals or slight distortion can give a site a gradient or an asymmetry that the structure's symmetry forbids. Where it makes a site's atoms differ, the largest is given. An NQR line leaves out the hyperfine field of that order, which would split it.", "The remaining notes are on the crystal's structure and ground state.", "The gap in r²SCAN+U may be too narrow, but a U on Mo or W can also open a gap in a crystal that is really a metal.", "r²SCAN+U can choose the wrong magnetic order, or give one to a crystal that really has none."], "caution": "Some of these results are doubtful; see the notes after them.", "values": {"sites": {"Li1": {"Vzz_1e21_V_per_m2": -0.149, "asymmetry": 1.0, "isotope": "7Li", "quadrupole_coupling_size_MHz": 0.144, "highest_NQR_line_MHz": 0.083}, "Li2": {"Vzz_1e21_V_per_m2": -0.25, "asymmetry": 0.06, "Vzz_axis": "towards a neighbouring O", "isotope": "7Li", "quadrupole_coupling_size_MHz": 0.239, "highest_NQR_line_MHz": 0.12}, "Mo": {"Vzz_1e21_V_per_m2": 3.42, "asymmetry": 0.8, "isotope": "95Mo", "quadrupole_coupling_size_MHz": 1.82, "highest_NQR_line_MHz": 0.497}, "P": {"Vzz_1e21_V_per_m2": -2.62, "asymmetry": 0.04}, "O1": {"Vzz_1e21_V_per_m2": 8.4, "asymmetry": 0.27, "isotope": "17O", "quadrupole_coupling_size_MHz": 5.2, "highest_NQR_line_MHz": 1.54}, "O2": {"Vzz_1e21_V_per_m2": 9.53, "asymmetry": 0.57, "isotope": "17O", "quadrupole_coupling_size_MHz": 5.9, "highest_NQR_line_MHz": 1.68}, "O3": {"Vzz_1e21_V_per_m2": 9.42, "asymmetry": 0.34, "isotope": "17O", "quadrupole_coupling_size_MHz": 5.83, "highest_NQR_line_MHz": 1.71}}}, "structure": {"cell": {"a": 8.315, "b": 5.509, "c": 6.153, "beta": 90.15}, "sites": [["Li", "2a", 0, 0, 0], ["Li", "4i", 0.3327, 0, 0.2198], ["Mo", "2c", 0, 0, 0.5], ["P", "4i", 0.3517, 0, 0.7382], ["O", "4i", 0.2425, 0, 0.9327], ["O", "4i", 0.2546, 0, 0.5242], ["O", "8j", 0.0325, 0.2761, 0.2585]], "relaxed_in": "r²SCAN+U (U = 2.7 eV on Mo)", "starting_structure": "a calculated one from the Alexandria database"}, "ground_state": {"method": "r²SCAN+U", "program": "dft", "energy_above_hull_meV_per_atom": 11, "magnetic_order": "antiferromagnetic"}, "notes_on_the_results": {"notes": ["Where the asymmetry is near 1, Vzz's sign and axis say little."]}, "run_times": {"this_property": ["r²SCAN+U single point with electric field gradients (28 atoms, 144 k-points, spin-polarised): 31 s on 16 vCPUs (Intel Xeon)."]}}